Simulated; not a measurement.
{"series": "Rh(hfac)* + H* → Rh* + Hhfac* (Hhfac is hexafluoroacetylacetone (enol), C5H2O2F6) (hfac is hexafluoroacetylacetonate, C5HO2F6), on the clean faces of conductors", "what_changes": "the face", "about": "These values are gathered from the members' own records, and the series may have further members that aren't given here. A pair of members is compared in the methods that have both. The methods disagree on it if two put it in opposite orders, each by more than any stated margin, and it's otherwise too close to tell if one is within that margin. Signs are counted likewise. A percentage is null where the mean size is within the margin. Agreement between methods doesn't show that they're right.", "quantities": [{"quantity": "the reaction's energy, in eV", "methods_and_checks": ["Plane-wave PAW DFT. rev-vdW-DF2 made the structures and vibrations, from starts that learned potentials proposed, and r²SCAN+rVV10, optB88-vdW and RPBE are single points on those structures. optB88-vdW is close kin to rev-vdW-DF2, so their agreement shows little, and RPBE has no dispersion, so it binds large fragments too weakly. A star marks what is adsorbed. Each fragment is alone in its cell on a clean face, where a film that grows is crowded and rough. Energies are electronic, with no zero-point energy unless they say so. Against 9 binding energies of H, O and small molecules on Ru, Rh and Ir, derived from measurements, the mean absolute error was 0.33 eV (29% of the mean size) in rev-vdW-DF2, 0.49 (43%) in r²SCAN+rVV10, 0.33 (29%) in optB88-vdW and 0.29 (25%) in RPBE. In rev-vdW-DF2, all of them were too strong. RPBE's error is mostly that of NH₃ and two alkanes, which it binds too weakly or not at all. In rev-vdW-DF2, 7 differences between them of over 0.2 eV (0.61 on average) were 25% off, and 100% had the right sign. So rev-vdW-DF2 missed our pass mark (0.2 eV and 25%, with differences under 50% off and 85% right in sign). Trends between faces are barely tested. No measured case had a halogen, a precursor or a large ligand, or was on Mo or a compound. In all 26 whole reactions that were checked against tabulated enthalpies (of metal halides, carbonyls and RuO₄), all four methods put the way from the gaseous precursor to the film too far uphill, by a mean 1.6 to 1.9 eV a molecule (47% to 57% of the mean size). Their spread doesn't show this error, and how it's shared among the steps is unknown."], "members": [{"member": "Rh(100)", "rev-vdW-DF2": -0.07, "r²SCAN+rVV10": 0.04, "optB88-vdW": -0.07, "RPBE": -0.16}, {"member": "Rh(111)", "rev-vdW-DF2": 0.16, "r²SCAN+rVV10": 0.17, "optB88-vdW": 0.2, "RPBE": 0.22}, {"member": "Rh(211)", "rev-vdW-DF2": 0.16, "r²SCAN+rVV10": 0.19, "optB88-vdW": 0.19, "RPBE": 0.21}], "agreement": {"margin": 0.05, "all methods but RPBE": {"on_each_member's_sign": {"agree": 2, "disagree": 0, "too_close_to_tell": 1}, "on_each_pair's_order": {"agree": 2, "disagree": 0, "too_close_to_tell": 1}}, "all methods": {"on_each_member's_sign": {"agree": 2, "disagree": 0, "too_close_to_tell": 1}, "on_each_pair's_order": {"agree": 2, "disagree": 0, "too_close_to_tell": 1}}, "r²SCAN+rVV10 against rev-vdW-DF2": {"on_each_member's_sign": {"agree": 2, "disagree": 0, "too_close_to_tell": 1}, "on_each_pair's_order": {"agree": 2, "disagree": 0, "too_close_to_tell": 1}, "mean_difference": 0.05, "mean_absolute_difference_as_percent_of_the_mean_size": 38.5, "mean_absolute_difference_in_changes_between_members_as_percent_of_their_mean_size": 43.5}, "optB88-vdW against rev-vdW-DF2": {"on_each_member's_sign": {"agree": 3, "disagree": 0}, "on_each_pair's_order": {"agree": 2, "disagree": 0, "too_close_to_tell": 1}, "mean_difference": 0.0233, "mean_absolute_difference_as_percent_of_the_mean_size": 17.9, "mean_absolute_difference_in_changes_between_members_as_percent_of_their_mean_size": 17.4}, "RPBE against rev-vdW-DF2": {"on_each_member's_sign": {"agree": 3, "disagree": 0}, "on_each_pair's_order": {"agree": 2, "disagree": 0, "too_close_to_tell": 1}, "mean_difference": 0.00667, "mean_absolute_difference_as_percent_of_the_mean_size": 51.3, "mean_absolute_difference_in_changes_between_members_as_percent_of_their_mean_size": 65.2}}}, {"quantity": "the barrier, as the rise from the reactants to the highest of them, the top and the products, in eV", "methods_and_checks": ["Plane-wave PAW DFT. rev-vdW-DF2 made the structures and vibrations, from starts that learned potentials proposed, and r²SCAN+rVV10, optB88-vdW and RPBE are single points on those structures. optB88-vdW is close kin to rev-vdW-DF2, so their agreement shows little, and RPBE has no dispersion, so it binds large fragments too weakly. A star marks what is adsorbed. Each fragment is alone in its cell on a clean face, where a film that grows is crowded and rough. Energies are electronic, with no zero-point energy unless they say so. Against 15 barriers of small molecules on Ru, Rh, Ir and NiAl, derived from measurements (three are those of functionals that match molecular beams, one of them RPBE), the mean absolute error was 0.41 eV (46% of the mean size) in rev-vdW-DF2, 0.50 (55%) in r²SCAN+rVV10, 0.35 (39%) in optB88-vdW and 0.16 (18%) in RPBE. On average rev-vdW-DF2 put the 7 from the gas 0.56 eV (77%) too low, the 5 splittings on the surface 0.29 eV (31%) too low and the 3 recombinations 0.28 eV (22%) too high. In rev-vdW-DF2, 29 differences between them of over 0.2 eV (0.87 on average) were 58% off, and 86% had the right sign. So rev-vdW-DF2 missed our pass mark (0.2 eV and 25%, with differences under 50% off and 85% right in sign). RPBE met it. Trends between faces are barely tested. No measured case had a halogen, a precursor or a large ligand, or was on Mo or a silicide. In all 26 whole reactions that were checked against tabulated enthalpies (of metal halides, carbonyls and RuO₄), all four methods put the way from the gaseous precursor to the film too far uphill, by a mean 1.6 to 1.9 eV a molecule (47% to 57% of the mean size). Their spread doesn't show this error, and how it's shared among the steps is unknown."], "members": [{"member": "Rh(100)", "rev-vdW-DF2": 1.19, "r²SCAN+rVV10": 1.31, "optB88-vdW": 1.18, "RPBE": 1.18}, {"member": "Rh(111)", "rev-vdW-DF2": 0.92, "r²SCAN+rVV10": 0.99, "optB88-vdW": 0.92, "RPBE": 1.12}, {"member": "Rh(211)", "rev-vdW-DF2": 1.03, "r²SCAN+rVV10": 1.16, "optB88-vdW": 1.04, "RPBE": 1.05}], "agreement": {"margin": 0.05, "all methods but RPBE": {"on_each_member's_sign": {"agree": 3, "disagree": 0}, "on_each_pair's_order": {"agree": 3, "disagree": 0}}, "all methods": {"on_each_member's_sign": {"agree": 3, "disagree": 0}, "on_each_pair's_order": {"agree": 2, "disagree": 1}}, "r²SCAN+rVV10 against rev-vdW-DF2": {"on_each_member's_sign": {"agree": 3, "disagree": 0}, "on_each_pair's_order": {"agree": 3, "disagree": 0}, "mean_difference": 0.107, "mean_absolute_difference_as_percent_of_the_mean_size": 10.2, "mean_absolute_difference_in_changes_between_members_as_percent_of_their_mean_size": 22.2}, "optB88-vdW against rev-vdW-DF2": {"on_each_member's_sign": {"agree": 3, "disagree": 0}, "on_each_pair's_order": {"agree": 3, "disagree": 0}, "mean_difference": 0.0, "mean_absolute_difference_as_percent_of_the_mean_size": 0.6, "mean_absolute_difference_in_changes_between_members_as_percent_of_their_mean_size": 7.4}, "RPBE against rev-vdW-DF2": {"on_each_member's_sign": {"agree": 3, "disagree": 0}, "on_each_pair's_order": {"agree": 2, "disagree": 1}, "mean_difference": 0.07, "mean_absolute_difference_as_percent_of_the_mean_size": 7.3, "mean_absolute_difference_in_changes_between_members_as_percent_of_their_mean_size": 77.8}}}]}